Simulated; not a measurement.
{"formula": "TiPdPt2", "space_group": "P4/mmm", "property": "electric field gradients and quadrupole couplings", "method": {"name": "r²SCAN", "program": "our DFT code", "known_error": "These runs use's own PAW data, which differ from the ground state's."}, "notes": ["The gradients are for atoms at rest. Vzz is the tensor's principal value of largest size. A coupling is the size of eQVzz/h, for the isotope's tabulated quadrupole moment Q (Stone, IAEA, INDC(NDS)-0833, 2021).", "Spin–orbit coupling is left out, which can move the gradients at and beside Pt. In our tests it moved some heavy elements' by next to nothing, and Bi's in Bi₂Se₃ by over half.", "We haven't compared a gradient at Pt with measurement, so the known error doesn't cover it."], "caution": "Some of these results are doubtful; see the notes after them.", "structure": {"cell": {"a": 3.925, "c": 3.882}, "sites": [["Ti", "1a", 0, 0, 0], ["Pd", "1c", 0.5, 0.5, 0], ["Pt", "2e", 0, 0.5, 0.5]], "relaxed_in": "r²SCAN", "starting_structure": "a calculated one from the Alexandria database"}, "values": {"sites": {"Ti": {"Vzz_1e21_V_per_m2": -0.9, "asymmetry": 0.0, "isotope": "49Ti", "quadrupole_coupling_size_MHz": 5.4, "highest_NQR_line_MHz": 1.16}, "Pd": {"Vzz_1e21_V_per_m2": -6.01, "asymmetry": 0.0, "isotope": "105Pd", "quadrupole_coupling_size_MHz": 95.9, "highest_NQR_line_MHz": 28.8}, "Pt": {"Vzz_1e21_V_per_m2": -11.2, "asymmetry": 0.45, "Vzz_axis": "at right angles to c"}}}, "ground_state": {"method": "r²SCAN", "program": "our DFT code", "energy_above_hull_meV_per_atom": 5, "magnetic_order": "none"}, "notes_on_the_results": {"notes": ["By Löwdin's projections in our DFT code, Pt's d orbitals hold 8.99 electrons, and dxy + dx²−y² − (dxz + dyz)/2 − dz² is −0.02, with z along the axis of Vzz. These counts move charge from anions to cations, so they compare only between sites with like neighbours, and to about 0.03 electron. A positive imbalance makes Vzz more positive, but uneven p orbitals, which aren't counted, often outweigh it.", "The gradient at Pd and Pt is what is left of large parts that cancel. In our repeats of gradients over 0.3 × 10²¹ V/m² that passed our other checks, our DFT code's and VASP's sizes differed by over a quarter at 3 of 36 sites of Pd.", "At Ti and Pd, a coarser mesh of k-points may change the gradient by up to a quarter, or by 0.04 × 10²¹ V/m² where it is small."]}, "run_times": {"this_property": ["Our DFT code, r²SCAN single point with electric field gradients (4 atoms, 16,000 k-points): 56 s on 4 vCPUs (Intel Xeon).", "Our DFT code, r²SCAN single point with electric field gradients on a coarser k-mesh as a check (4 atoms, 6,300 k-points): 27 s on 4 vCPUs (Intel Xeon).", "Our DFT code, r²SCAN single point (4 atoms, 3,528 k-points): 19 s on 4 vCPUs (AMD EPYC).", "Together these used 6.8 vCPU-minutes."]}}